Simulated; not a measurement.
{"formula": "V2CSb", "space_group": "R-3m", "property": "plasma frequency and Fermi velocity", "method": {"name": "r²SCAN", "program": "The DFT code and BoltzTraP2 26.3.1", "known_error": "In our tests on 28 metals, its plasma frequencies missed the measured ones by 13% in the median and were mostly too high, most of all in the magnets Fe and FeSn, at 1.7 and 2.6 times the measured."}, "notes": ["BoltzTraP2 interpolated the bands from 512 irreducible k-points. The sums over the Fermi surface are at 300 K, without spin–orbit coupling. The plasma frequency is Drude's, unscreened. All electrons are taken to have one mean free path λ, which isn't calculated. Correlations that make electrons heavier are left out.", "These are the figures of the magnetic order that is given, and can change much with that order.", "The remaining notes are on the crystal's structure and ground state.", "r²SCAN can give a metal moments that are too large, or that the real one lacks, and can choose the wrong order."], "values": {"plasma_frequency_eV": 3.99, "rms_fermi_velocity_1e5_m_per_s": 4.84, "resistivity_times_mean_free_path_1e-16_ohm_m2": 15.4, "lowest_plasma_frequency_eV": 1.67, "highest_plasma_frequency_eV": 4.74, "resistivity_times_mean_free_path_along_best_axis_1e-16_ohm_m2": 11.0, "resistivity_times_mean_free_path_along_worst_axis_1e-16_ohm_m2": 81.5}, "structure": {"cell": {"a": 3.164, "c": 19.078}, "sites": [["V", "6c", 0, 0, 0.2836], ["C", "3a", 0, 0, 0], ["Sb", "3b", 0, 0, 0.5]], "relaxed_in": "r²SCAN", "starting_structure": "a calculated one from the Alexandria database"}, "ground_state": {"method": "r²SCAN", "program": "dft", "energy_above_hull_meV_per_atom": 96, "magnetic_order": "antiferromagnetic"}, "notes_on_the_results": {"notes": ["The plasma frequency is 4.74 eV in the ab plane and 1.67 along c, with a root mean square of 3.99. On their own k-mesh, these sums have 0.36 states per eV and atom at the Fermi level.", "The resistivity times λ is 11.0 × 10⁻¹⁶ Ω m² in the ab plane and 81.5 along c, with a harmonic mean of 15.4."]}, "run_times": {"this_property": ["r²SCAN single point with band energies, 5 runs (8 atoms, 1,024 k-points, spin-polarised): from 12 s (bands at 72 k-points) to 29 s (bands at 320 k-points) on 16 vCPUs (AMD EPYC), summing to 92 s.", "BoltzTraP2, band interpolation and Boltzmann transport, 3 runs (8 atoms, 12 bands): from 6 s (72 irreducible k-points) to 8 s (196 irreducible k-points) on 4 vCPUs (AMD EPYC), summing to 21 s.", "Together these used 26 vCPU-minutes."]}}